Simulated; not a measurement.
{"material": "Hf0.5Zr0.5O2 with Zn on 3.12% of the cation sites and compensating vacancies on 1.56% of the O sites, as a (111) film at +2% biaxial strain", "series": ["Hf0.5Zr0.5O2 with 1 X on cation sites and 1 anion vacancy, in a cell of 32 formula units, as a (111) film at +2% strain: the element X changes", "Hf0.5Zr0.5O2 with 1 Zn on cation sites and 1 anion vacancy, in a cell of 32 formula units, as a (111) film: the strain changes"], "method": "Plane-wave PAW DFT in our DFT code, with static nuclei, in a neutral periodic cell of 32 formula units, Zr16Hf15ZnO63. Structures were searched with the learned potential PET-MAD, which also proposed the steps, and relaxed on r²SCAN+rVV10's forces at the k-point (¼, ¼, ¼). Values in r²SCAN, PBEsol and LDA are each relaxed again in that functional, on its own lattice, and HSE06's are single points on the r²SCAN+rVV10 structures. Energies, gaps and charges are taken on four k-points that include Γ, after a search for lower electronic states, which also tries spin in the main method, and in the others if the gap is narrow. A gap is between the last filled and the first empty level there, a defect's included. The smooth cutoff is centred at 570 eV, or 510 eV in HSE06. The film is a bulk cell with no surfaces, whose plane is held at this strain from the same composition's stress-free polar phase (positive is tensile). It can stretch and shear out of that plane. The polar phase's long axis is a, its polar and spacer layers alternate along b, and its polar axis is c. Space groups are those of the pure oxides. The starting state was tested for a plateau by relaxing its atoms further, towards 0.001 eV/Å, and then its cell if they moved, and any fall of over 0.5 meV per formula unit was kept. The reversed states and any minimum on a route weren't tested so. The cations are in one fixed quasi-random arrangement. Coordinations are Hoppe's effective ones, with their weighted bond lengths. The dopants' and vacancies' sites aren't searched again in the reversed state, so it can differ in energy. Uniform reversal is a climbing elastic band on which the rows of anions along c are held in step, as is the ions' net shift along a and b. The atoms are otherwise free. A barrier is its top over the starting state. That top wasn't tested for a second unstable direction, so a lower way may lie beside it. The polarisation is half the charge that a reversal moves along c, by Berry phases. Those phases, and the images' and the reversed state's energies, are at (¼, ¼, ¼). The steepest slope is the field along c at which the band's own path would run downhill throughout. Nothing is relaxed in a field, so it only estimates the intrinsic coercive field. Real films switch by nuclei and moving walls, at lower fields. The free path holds no atoms, and its barrier depends on the cell's size. It was searched with PET-MAD, on which its way between the saddles rests. The other methods have only the saddle that is highest in the main one.", "known_errors": ["The checks against measurements give mean differences, for r²SCAN+rVV10 unless another method is named. Our marks were set beforehand. A value's is in brackets, and changes between compositions or stresses have to be within 50% of their size, with 80% going the right way.", "The polarisation by the tetragonal route, against spontaneous ones inferred from Y-doped HfO2 films: 12% off on 3 values (mark 20%). This met our marks.", "That polarisation, against √3 times the remanent one of (111) HfO2 films with Ce, Y or Zr: 2.1 times as large on 5 values (mark 20%); the changes are 46% off; 2 of 2 go the right way. This missed our marks. A remanent value counts only the part of a film that is polar and switches.", "The steepest slope of a uniform reversal's energy against its polarisation, on the route where it's least, against the coercive fields along c of (111) HfO2 films with Ce, Y or Zr: 7.7 times as large on 5 values (mark 50%). This missed our marks. Films switch by nuclei and moving walls.", "Barriers have no measured values. Other dopants weren't checked, nor the effects of vacancies or strain.", "VASP's r²SCAN+rVV10 differs by 4% on 22 barriers (of 74 meV per formula unit on average).", "In undoped crystals, on 24 barriers (of 106 meV per formula unit on average), the differences from the RPA are 5% for r²SCAN+rVV10, 7% for r²SCAN, 5% for PBEsol, 9% for LDA and 12% for HSE06.", "The free path is searched twice, the second time harder, and the lower sound one is kept. ", "Our DFT code warns that the Berry phases' mesh is coarse, but 2×2×4 k-points changed 15 polarisations by 0.3% at most.", "Another quasi-random arrangement of the dopants changed 48 uniform barriers by 11% on average, and 37 meV per formula unit at most."], "starting_state": {"r²SCAN+rVV10": {"a_b_c_A": [5.297, 5.082, 5.104], "angles_deg": [91.5, 91.4, 91.2], "volume_per_cation_site_A3": 34.32, "by_element": {"Zn": {"coordination": 5.0, "bond_A": 2.1, "bader_charge_e": 1.36}, "Hf": {"coordination": 6.6, "bond_A": 2.137, "bader_charge_e": 2.73}, "Zr": {"coordination": 6.5, "bond_A": 2.151, "bader_charge_e": 2.69}, "O": {"coordination": 3.3, "bond_A": 2.143, "bader_charge_e": -1.35}}, "mean_anion_shifts_from_fluorite_A": {"tetragonal_along_a": 0.357, "polar_along_c": 0.248, "antipolar_along_c": 0.254}, "mean_stress_in_the_plane_GPa": 6.7}, "gap_eV": {"r²SCAN+rVV10": 3.95, "HSE06": 5.12}}, "uniform_reversal": {"by the tetragonal structure": {"motion": "The threefold oxygens go back through their fluorite sites, and the same layers end polar.", "barrier_meV_per_formula_unit": {"r²SCAN+rVV10": 31.5, "r²SCAN": 30.6, "PBEsol": 30.0, "LDA": 26.3, "HSE06": 31.8}, "polarisation_uC_per_cm2": {"r²SCAN+rVV10": 43.6, "r²SCAN": 41.2, "PBEsol": 44.4, "LDA": 46.8}, "steepest_slope_as_a_field_there_and_back_MV_per_cm": {"r²SCAN+rVV10": [9.6, 6.8], "r²SCAN": [9.2, 6.0], "PBEsol": [9.4, 6.7], "LDA": [8.5, 7.3]}, "reversed_state's_energy_meV_per_formula_unit": {"r²SCAN+rVV10": 5.6, "r²SCAN": 5.6, "PBEsol": 4.6, "LDA": 4.3}, "r²SCAN+rVV10": {"tetragonal_minimum": "a distorted one, in which only 44% of the Hf and Zr that could have eight bonds keep them", "polarisation_normal_to_the_film_uC_per_cm2": 24.8, "anions'_mean_travel_against_the_cations_A": 0.486, "effective_charge_of_an_anion_over_that_travel_e": -1.95, "images": {"charge_switched_uC_per_cm2": [0.0, 6.4, 14.2, 24.3, 32.2, 40.5, 47.4, 53.0, 59.4, 67.9, 74.9, 81.4, 87.2], "energy_meV_per_formula_unit": [0.0, 7.0, 22.5, 31.3, 26.2, 16.2, 10.9, 14.6, 20.3, 23.3, 19.5, 10.4, 5.6], "largest_force_left_eV_per_A": 0.03}}, "top": {"r²SCAN+rVV10": {"a_b_c_A": [5.251, 5.099, 5.1], "angles_deg": [91.3, 92.0, 91.5], "volume_per_cation_site_A3": 34.1, "by_element": {"Zn": {"coordination": 4.0, "bond_A": 2.014, "bader_charge_e": 1.35}, "Hf": {"coordination": 6.2, "bond_A": 2.123, "bader_charge_e": 2.73}, "Zr": {"coordination": 6.3, "bond_A": 2.143, "bader_charge_e": 2.69}, "O": {"coordination": 3.2, "bond_A": 2.131, "bader_charge_e": -1.36}}, "mean_anion_shifts_from_fluorite_A": {"tetragonal_along_a": 0.315, "polar_along_c": 0.106, "antipolar_along_c": 0.097}, "mean_stress_in_the_plane_GPa": 4.3}, "gap_eV": {"r²SCAN+rVV10": 4.31, "HSE06": 5.51}}}, "with the layers changing roles": {"motion": "The spacer layers turn polar as the polar ones turn into spacers. Halfway is the Pbcn structure, or the tetragonal one where the antipolar shift vanishes.", "barrier_meV_per_formula_unit": {"r²SCAN+rVV10": 67.4, "r²SCAN": 44.5, "PBEsol": 65.0, "HSE06": 34.5}, "HSE06_along_the_band": {"about": "The r²SCAN+rVV10 top is image 7, where the start is 0. HSE06 was run on each inner image whose r²SCAN+rVV10 energy over the start is positive and exceeds 80% of HSE06's at that top, and its highest counts as its top. Its own path wasn't relaxed.", "energy_by_image_meV_per_formula_unit": {"2": 17.7, "3": 28.3, "4": 30.3, "5": 26.5, "6": 25.0, "7": 29.9, "8": 34.5, "9": 34.0, "10": 24.5}}, "another_way": "In r²SCAN+rVV10 this band keeps an antipolar shift halfway, as the Pbcn structure does. A second band to the same state, begun by the tetragonal structure, has a barrier of 39.0 meV per formula unit. So this route's other values aren't for the lowest way to that state.", "polarisation_uC_per_cm2": {"r²SCAN+rVV10": 44.8, "r²SCAN": 42.1, "PBEsol": 45.3, "LDA": 48.0}, "steepest_slope_as_a_field_there_and_back_MV_per_cm": {"r²SCAN+rVV10": [13.1, 11.6], "r²SCAN": [10.3, 9.0], "PBEsol": [12.8, 11.5]}, "reversed_state's_energy_meV_per_formula_unit": {"r²SCAN+rVV10": 10.5, "r²SCAN": 9.7, "PBEsol": 10.8, "LDA": 12.7}, "no_field": "In LDA the band takes another way, or is too irregular for one.", "antipolar_shift_near_halfway_A": {"r²SCAN+rVV10": 0.3, "r²SCAN": 0.33, "PBEsol": 0.3, "LDA": 0.02}, "r²SCAN+rVV10": {"polarisation_normal_to_the_film_uC_per_cm2": 25.5, "anions'_mean_travel_against_the_cations_A": 0.499, "effective_charge_of_an_anion_over_that_travel_e": -1.95, "images": {"charge_switched_uC_per_cm2": [0.0, 7.6, 15.7, 23.7, 31.4, 38.4, 44.6, 51.3, 57.7, 65.0, 73.4, 81.9, 89.6], "energy_meV_per_formula_unit": [0.0, 9.5, 31.3, 50.8, 61.8, 65.6, 66.6, 67.5, 65.8, 56.8, 37.9, 18.4, 10.5], "largest_force_left_eV_per_A": 0.03}}, "top": {"r²SCAN+rVV10": {"a_b_c_A": [5.497, 5.039, 5.175], "angles_deg": [91.1, 88.4, 89.4], "volume_per_cation_site_A3": 35.82, "by_element": {"Zn": {"coordination": 4.9, "bond_A": 2.065, "bader_charge_e": 1.37}, "Hf": {"coordination": 5.7, "bond_A": 2.087, "bader_charge_e": 2.73}, "Zr": {"coordination": 5.7, "bond_A": 2.105, "bader_charge_e": 2.69}, "O": {"coordination": 2.9, "bond_A": 2.097, "bader_charge_e": -1.36}}, "mean_anion_shifts_from_fluorite_A": {"tetragonal_along_a": 0.467, "polar_along_c": -0.04, "antipolar_along_c": 0.291}, "mean_stress_in_the_plane_GPa": 3.1}, "gap_eV": {"r²SCAN+rVV10": 4.01, "HSE06": 5.26}}}, "across the cation planes": {"motion": "The threefold oxygens go on through a plane of cations, by the Pbcm structure. That moves charge the opposite way to the other two routes.", "barrier_meV_per_formula_unit": {"r²SCAN+rVV10": 154.2, "r²SCAN": 164.7, "PBEsol": 152.6, "LDA": 153.5, "HSE06": 179.7}, "polarisation_uC_per_cm2": {"r²SCAN+rVV10": 70.3, "r²SCAN": 72.0, "PBEsol": 69.9, "LDA": 69.4}, "steepest_slope_as_a_field_there_and_back_MV_per_cm": {"r²SCAN+rVV10": [16.3, 15.5], "r²SCAN": [17.0, 16.3], "PBEsol": [17.2, 16.4], "LDA": [18.0, 16.7]}, "reversed_state's_energy_meV_per_formula_unit": {"r²SCAN+rVV10": -1.7, "r²SCAN": -2.4, "PBEsol": -2.3, "LDA": -1.9}, "r²SCAN+rVV10": {"polarisation_normal_to_the_film_uC_per_cm2": 40.0, "anions'_mean_travel_against_the_cations_A": 0.76, "effective_charge_of_an_anion_over_that_travel_e": -2.01, "images": {"charge_switched_uC_per_cm2": [0.0, 8.6, 20.1, 34.2, 50.5, 68.6, 87.3, 104.7, 119.9, 131.8, 140.6], "energy_meV_per_formula_unit": [0.0, 9.3, 39.8, 88.9, 134.9, 153.7, 135.8, 91.6, 42.1, 8.4, -1.7], "largest_force_left_eV_per_A": 0.07}}, "top": {"r²SCAN+rVV10": {"a_b_c_A": [5.321, 5.032, 5.052], "angles_deg": [92.7, 91.7, 91.5], "volume_per_cation_site_A3": 33.75, "by_element": {"Zn": {"coordination": 4.9, "bond_A": 2.074, "bader_charge_e": 1.36}, "Hf": {"coordination": 6.2, "bond_A": 2.129, "bader_charge_e": 2.72}, "Zr": {"coordination": 5.9, "bond_A": 2.13, "bader_charge_e": 2.67}, "O": {"coordination": 3.1, "bond_A": 2.118, "bader_charge_e": -1.35}}, "mean_anion_shifts_from_fluorite_A": {"tetragonal_along_a": 0.339, "polar_along_c": 0.613, "antipolar_along_c": 0.613}, "mean_stress_in_the_plane_GPa": 7.6}, "gap_eV": {"r²SCAN+rVV10": 3.84, "HSE06": 4.94}}}}, "easiest_uniform_route": {"r²SCAN+rVV10": "by the tetragonal structure", "r²SCAN": "by the tetragonal structure", "PBEsol": "by the tetragonal structure", "HSE06": "by the tetragonal structure", "note": "r²SCAN+rVV10 counts the second band with the layers changing roles. The other methods have only the first bands."}, "lowest_free_path_found": {"search": "PET-MAD relaxed 14 paths, towards 3 reversed states. The one that was kept, by its r²SCAN+rVV10 top, began as the route by the tetragonal structure, taken as a moving front. It has 2 high summits in PET-MAD, of which r²SCAN+rVV10 refined 1. No path began from the second, lower band with the layers changing roles, which might have led to a lower one.", "barrier_meV_per_formula_unit": {"r²SCAN+rVV10": 22.4, "r²SCAN": 22.0, "PBEsol": 20.3, "LDA": 17.0, "HSE06": 23.9}, "r²SCAN+rVV10": {"barrier_eV_per_cell": 0.72, "barrier_over_the_lowest_uniform_one": 0.71, "rows_of_oxygen_at_the_top": {"under a fifth of the way": 2, "on their way": 6, "over four fifths of the way": 0}}, "top": {"r²SCAN+rVV10": {"a_b_c_A": [5.244, 5.098, 5.088], "angles_deg": [91.5, 92.2, 91.6], "volume_per_cation_site_A3": 33.95, "by_element": {"Zn": {"coordination": 4.0, "bond_A": 2.008, "bader_charge_e": 1.36}, "Hf": {"coordination": 6.3, "bond_A": 2.125, "bader_charge_e": 2.73}, "Zr": {"coordination": 6.3, "bond_A": 2.14, "bader_charge_e": 2.69}, "O": {"coordination": 3.2, "bond_A": 2.131, "bader_charge_e": -1.35}}, "mean_anion_shifts_from_fluorite_A": {"tetragonal_along_a": 0.31, "polar_along_c": 0.118, "antipolar_along_c": 0.07}, "mean_stress_in_the_plane_GPa": 3.4}, "gap_eV": {"r²SCAN+rVV10": 4.37, "HSE06": 5.54}}}, "changes": {"from": "Hf0.5Zr0.5O2 with Zn on 3.12% of the cation sites and compensating vacancies on 1.56% of the O sites, as a (111) film at 0% biaxial strain", "the barrier to uniform reversal by the tetragonal structure, in meV per formula unit": {"r²SCAN+rVV10": -15.9, "r²SCAN": -15.7, "PBEsol": -14.9, "LDA": -15.0, "HSE06": -13.2, "methods_agree_on_the_sign": "yes"}, "the barrier to uniform reversal with the layers changing roles, in meV per formula unit": "Not compared, as the two cases' bands pass by different structures halfway.", "the barrier to uniform reversal across the cation planes, in meV per formula unit": {"r²SCAN+rVV10": 10.2, "r²SCAN": 9.5, "PBEsol": 6.9, "LDA": 8.8, "HSE06": 8.3, "methods_agree_on_the_sign": "yes"}, "the barrier on the lowest free path found, in meV per formula unit": {"r²SCAN+rVV10": -17.5, "r²SCAN": -17.2, "PBEsol": -16.9, "LDA": -16.5, "HSE06": -14.1, "methods_agree_on_the_sign": "yes"}, "the polarisation that reverses by the tetragonal structure, in μC/cm²": {"r²SCAN+rVV10": -5.6, "r²SCAN": -6.2, "PBEsol": -5.4, "LDA": -5.0, "methods_agree_on_the_sign": "yes"}, "the polarisation that reverses across the cation planes, in μC/cm²": {"r²SCAN+rVV10": 3.7, "r²SCAN": 4.1, "PBEsol": 3.5, "LDA": 3.1, "methods_agree_on_the_sign": "yes"}}, "r²SCAN+rVV10_structure_at_the_top_by_the_tetragonal_structure": {"cell_A": [[10.5, -0.083, -0.156], [-0.196, 10.195, -0.156], [-0.196, -0.083, 10.199]], "fractional_positions": {"Zn": "0.0274 0.0243 0.0291", "Hf": "0.0122 0.0112 0.5054; 0.9911 0.2482 0.7692; 0.0098 0.5071 0.5051; 0.9945 0.7573 0.2606; 0.2554 0.2455 0.5031; 0.2578 0.7467 0.5012; 0.4937 0.2488 0.2655; 0.4923 0.2490 0.7585; 0.5016 0.4982 0.0136; 0.5088 0.5026 0.5133; 0.4977 0.7451 0.2633; 0.7386 0.0072 0.7524; 0.7570 0.2395 0.0050; 0.7634 0.2399 0.5053; 0.7392 0.7424 0.0203", "Zr": "0.9908 0.2456 0.2553; 0.0036 0.5130 0.0164; 0.0071 0.7408 0.7531; 0.2447 0.9995 0.2541; 0.2349 0.9962 0.7568; 0.2561 0.2393 0.0021; 0.2417 0.5017 0.2562; 0.2364 0.4908 0.7599; 0.2590 0.7423 0.9997; 0.5028 0.0041 0.0093; 0.5033 0.0072 0.5076; 0.4967 0.7448 0.7550; 0.7430 0.9995 0.2505; 0.7421 0.4957 0.2662; 0.7460 0.4995 0.7671; 0.7576 0.7479 0.5136", "O": "0.1556 0.1496 0.1481; 0.1050 0.1389 0.3878; 0.1497 0.1348 0.6355; 0.1026 0.1224 0.8847; 0.0782 0.3988 0.1616; 0.1638 0.3966 0.4105; 0.0766 0.3903 0.6561; 0.1530 0.3739 0.8994; 0.1485 0.6407 0.1353; 0.1031 0.6384 0.3854; 0.1503 0.6371 0.6364; 0.1048 0.6171 0.8828; 0.0852 0.8971 0.1604; 0.1636 0.8932 0.4055; 0.0843 0.8895 0.6476; 0.1470 0.8655 0.8886; 0.4007 0.1246 0.1334; 0.3564 0.1236 0.3840; 0.3970 0.1232 0.6311; 0.3539 0.1122 0.8842; 0.3356 0.3743 0.1408; 0.4075 0.3685 0.3974; 0.3364 0.3657 0.6473; 0.4055 0.3612 0.8964; 0.3987 0.6264 0.1288; 0.3552 0.6260 0.3773; 0.3991 0.6241 0.6239; 0.3538 0.6145 0.8785; 0.3403 0.8756 0.1348; 0.4079 0.8699 0.3885; 0.3396 0.8693 0.6429; 0.4126 0.8616 0.8925; 0.6473 0.1283 0.1307; 0.6063 0.1300 0.3808; 0.6447 0.1368 0.6307; 0.6008 0.1318 0.8812; 0.5802 0.3896 0.1638; 0.6601 0.3849 0.4163; 0.5809 0.3992 0.6688; 0.6603 0.3921 0.9184; 0.6442 0.6265 0.1456; 0.6024 0.6314 0.3925; 0.6527 0.6336 0.6433; 0.5992 0.6328 0.8938; 0.5897 0.8771 0.1440; 0.6626 0.8831 0.3990; 0.5896 0.8883 0.6488; 0.6810 0.8925 0.9061; 0.8952 0.1177 0.1258; 0.8581 0.1130 0.3798; 0.8974 0.1143 0.6291; 0.8491 0.1293 0.8711; 0.8292 0.3531 0.1639; 0.9109 0.3574 0.4121; 0.8253 0.3492 0.6679; 0.9042 0.3745 0.9071; 0.8933 0.6139 0.1457; 0.8528 0.6136 0.3976; 0.9014 0.6044 0.6432; 0.8596 0.6540 0.8927; 0.8390 0.8559 0.1564; 0.9134 0.8581 0.4138; 0.8410 0.8537 0.6812"}}, "notes_on_the_results": {"doubts": ["In LDA the band with the layers changing roles settled on another way than in r²SCAN+rVV10, so its top (37.9 meV per formula unit) isn't counted as this route's barrier."]}, "run_times": ["tighter r²SCAN+rVV10 relaxations of the phases in our DFT code, 6 runs (95 atoms): 63 to 311 s each on 8 vCPUs (AMD EPYC 9755, Intel Xeon).", "one route's r²SCAN+rVV10 relaxations and elastic bands in our DFT code, with starts and steps from PET-MAD, 5 runs (95 atoms): 618 to 1,189 s each on 8 vCPUs (AMD EPYC 9755).", "a search for paths with PET-MAD, and its r²SCAN+rVV10 saddles in our DFT code, 2 runs (95 atoms): 1,145 to 1,404 s each on 16 vCPUs (AMD EPYC 9755).", "r²SCAN+rVV10 single points in our DFT code, with a search for lower electronic states and Bader charges (95 atoms): 2,288 s on 8 vCPUs (AMD EPYC 9755).", "the phases, bands and saddle relaxed again in r²SCAN, in our DFT code, with steps from PET-MAD (95 atoms): 2,101 s on 8 vCPUs (AMD EPYC 9755).", "tighter r²SCAN relaxations of the phases in our DFT code (95 atoms): 330 s on 8 vCPUs (AMD EPYC 9755).", "r²SCAN single points in our DFT code, with a search for lower electronic states (95 atoms): 961 s on 8 vCPUs (AMD EPYC 9755).", "the phases, bands and saddle relaxed again in PBEsol, in our DFT code, with steps from PET-MAD (95 atoms): 1,976 s on 8 vCPUs (AMD EPYC 9755).", "tighter PBEsol relaxations of the phases in our DFT code (95 atoms): 417 s on 8 vCPUs (AMD EPYC 9755).", "PBEsol single points in our DFT code, with a search for lower electronic states (95 atoms): 353 s on 8 vCPUs (AMD EPYC 9755).", "the phases, bands and saddle relaxed again in LDA, in our DFT code, with steps from PET-MAD (95 atoms): 2,400 s on 8 vCPUs (AMD EPYC 9755).", "tighter LDA relaxations of the phases in our DFT code (95 atoms): 260 s on 8 vCPUs (AMD EPYC 9755).", "LDA single points in our DFT code, with a search for lower electronic states (95 atoms): 231 s on 8 vCPUs (AMD EPYC 9755).", "HSE06 single points in our DFT code, with a search for lower electronic states, 2 runs (95 atoms): 76 to 104 s each on one H100.", "r²SCAN+rVV10 single points in our DFT code, with a search for lower electronic states and Berry phases (95 atoms): 2,250 s on 8 vCPUs (AMD EPYC 9755).", "r²SCAN single points in our DFT code, with a search for lower electronic states and Berry phases (95 atoms): 2,295 s on 8 vCPUs (AMD EPYC 9755).", "PBEsol single points in our DFT code, with a search for lower electronic states and Berry phases (95 atoms): 660 s on 8 vCPUs (AMD EPYC 9755).", "LDA single points in our DFT code, with a search for lower electronic states and Berry phases (95 atoms): 614 s on 8 vCPUs (AMD EPYC 9755).", "r²SCAN+rVV10 single points in our DFT code, with a search for lower electronic states (95 atoms): 184 s on 8 vCPUs (AMD EPYC 9755)."]}